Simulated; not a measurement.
{"formula": "VCl2", "space_group": "P2/c", "property": "relaxed structure and ground state", "method": {"name": "PBEsol", "program": "VASP 6.6.1", "in_general": "The crystal is relaxed with density functional theory in VASP, a plane-wave PAW code, using PBEsol, a GGA functional, with spin. DFT starts from a learned potential's guess (PET-MAD or PET-OMat) where that lies near the starting structure, and from the starting structure too where the guess goes far. A few collinear magnetic orders are tried wherever a moment survives, and the relaxation keeps the starting symmetry unless such an order lowers it. All this is at 0 K, for perfectly ordered crystals, without zero-point energy, spin–orbit coupling, a Hubbard U or long-range dispersion forces. VASP gives the energies, forces and stresses, and our own optimiser moves the atoms and the cell, with the stress corrected for the finite cutoff."}, "caution": "Some of these results are doubtful; see the notes after them.", "structure": {"cell": {"a": 6.417, "b": 3.371, "c": 5.939, "beta": 91.01}, "sites": [["V", "2e", 0, 0.2154, 0.25], ["Cl", "4g", 0.2212, 0.277, 0.5835]], "relaxed_in": "PBEsol", "starting_structure": "a calculated one from the Materials Project", "before_relaxation": {"space_group": "P-3m1", "cell": {"a": 3.639, "c": 6.091}, "sites": [["V", "1a", 0, 0, 0], ["Cl", "2d", "1/3", "2/3", 0.2217]]}}, "values": {"volume_Å3_per_atom": 21.41, "density_g_per_cm3": 3.15, "formation_energy_eV_per_atom": -1.216, "band_gap_eV": 1.38, "least_direct_gap_eV": 1.38, "magnetic_order": "antiferromagnetic", "net_spin_moment_μB_per_formula_unit": 0.0, "largest_atomic_spin_moment_μB": 2.15}, "notes_on_the_results": {"notes": ["Relaxed VCl₂: space group P2/c, 6 atoms in the primitive cell, 21.41 Å³ per atom, 3.15 g/cm³", "The crystal began in space group P-3m1 with 3 atoms in the primitive cell, and lost some of that symmetry.", "Neighbours: V has 6 Cl (2 at 2.41, 2 at 2.43 and 2 at 2.44 Å) [VCl₆ octahedron, angles 86 to 94°]. Cl has 3 V (1 at 2.41, 1 at 2.43 and 1 at 2.44 Å). The shortest V–V distance is 3.31 Å.", "The strongest bonds, judged by their lengths, form layers, and the shortest contact between those is Cl–Cl at 4.02 Å.", "Formation energy: −1.216 eV per atom, from bcc V (space group Im-3m) and Cl₂ molecules.", "Magnetism: antiferromagnetic, with no net moment. Spins are opposed in all of the V–V pairs at 3.31 Å and in all at 3.37 Å. The spins form (010) layers 1.4 to 1.9 Å apart, two up and two down. The moments within atomic spheres, whose radii are about 0.4 of each atom's shortest bond and so grow with it, are V ±2.15 μB.", "This is the lowest state found from 14 collinear starts. On one structure close to the final one, rougher runs with fewer k-points give the states these energies in meV per V, by the share of V–V pairs that are opposed: this order (2/3 at 3.40 Å, 1/3 at 5.89 Å and none at 6.42 Å), −226; 2/3 at 3.40 Å, 2/3 at 5.89 Å and all at 6.42 Å, −217; 2/3 at 3.40 Å, 2/3 at 5.89 Å and none at 6.42 Å, −217; none at 3.40 Å, none at 5.89 Å and all at 6.42 Å, −0.3; parallel, 0. With each relaxed and with the full k-points, this state lies 160 meV per V below parallel spins.", "By our own fit to the orders' energies, the V–V pairs at 3.40 Å favour opposed spins, yet this order has 1/3 of them parallel. So a non-collinear order, which this search leaves out, is likely to be lower on the undistorted crystal, although this order's distortion can make up for that.", "Band gap (PBEsol): 1.38 eV, direct. That is in the zone of the magnetic cell, which is twice as large as the crystal's primitive cell and folds its bands."]}, "run_times": {"this_calculation": ["VASP, PBEsol single point, 21 runs (light settings): from 8 s (3 atoms, 75 k-points) to 3.2 min (12 atoms, 64 k-points, spin-polarised) on 16 vCPUs, summing to 15 min.", "The learned potential PET-OMat, finite-difference Hessian to precondition DFT's relaxation, 10 runs: from 9 s (12 atoms) to 13 s (6 atoms) on 4 vCPUs (AMD EPYC), summing to 1.7 min.", "VASP, PBEsol relaxation, 10 runs (spin-polarised): from 66 s (3 atoms, 375 k-points, 3 steps) to 16 min (12 atoms, 144 k-points, 5 steps) on 16 vCPUs, summing to 46 min.", "VASP, PBEsol single point with band energies (12 atoms, 144 k-points, bands at 148 k-points, spin-polarised): 8.4 min on 16 vCPUs (Intel Xeon).", "Together these used 19 vCPU-hours."]}}